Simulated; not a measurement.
{"step": "CH2C(C)C* → CHC(C)C* + H*", "face": "Ni(111)", "about": "Part of a network of reactions for the thermal atomic layer deposition of Ni on itself. The slab was cut from the crystal at rev-vdW-DF2's lattice (a = 3.497 Å), and is 6.1 Å thick, with its lowest 50% of atoms held. It's a magnet in rev-vdW-DF2, with up to 0.7 μB on an atom, and the learned potentials that proposed its structures take no spin. In rev-vdW-DF2's tests of this slab with Cl, CO and an adatom, a finer k-mesh than the energies' moved an energy of adsorption by up to 0.01 eV (0.8%), a wider cell (where the site was the same) by 0.007 eV (0.4%), and more held layers by 0.01 eV (0.6%), where the percentages are of those energies' mean size. r²SCAN+rVV10 makes the clean slab a stronger magnet than rev-vdW-DF2 does (0.81 μB an atom against 0.65), and can stand apart on it: counted from CH₄ and H₂, it puts a C atom 0.48 eV higher, against at most 0.13 on the pure metals without spin.", "method": "Plane-wave PAW DFT in our DFT code. rev-vdW-DF2 made the structures and vibrations, from starts that learned potentials proposed, and r²SCAN+rVV10, optB88-vdW and RPBE are single points on those structures. optB88-vdW is close kin to rev-vdW-DF2, so their agreement shows little, and RPBE has no dispersion, so it binds large fragments too weakly. A star marks what is adsorbed. Each fragment is alone in its cell on a clean face, where a film that grows is crowded and rough. Energies are electronic, with no zero-point energy unless they say so. The slab is Ni64, with its lowest 32 atoms held, in a cell of 0.85 nm² by 22.5 Å, with a dipole correction. Its k-mesh is 2×2 shifted for structures and 3×3 shifted for energies, which are extrapolated from a Gaussian smearing of 0.2 eV. Each energy had a search for lower electronic states. rev-vdW-DF2's also tested for a magnet, and the other methods have spin only where it found one. Wavenumbers are with the slab held still, so by the reduced mass the stretch of a bond to one of its atoms is too low, by up to about half where that atom is much the lighter. Reactants and products are each at their lowest found, and apart, from runs that aren't among those timed here. Atoms count as bonded within 1.22 times the sum of their covalent radii plus 0.1 Å, and hollows of different stacking aren't told apart.", "search": "The learned potential PET-MAD began 18 scans and 40 guesses with the bonds half made, and refined the lowest, which it also tried at 24 other places. Another learned potential climbed from 32 copies of the lowest tops. DFT tried 2 of the lowest paths, and a lower one may exist. Moves between sites and conformers are taken to be faster than the step. One calculator jumped between all these structures, which is the likely cause of any warning on its trajectory's energy.", "known_errors": ["Against 15 barriers of small molecules on Ru, Rh, Ir and NiAl, derived from measurements (three are those of functionals that match molecular beams, one of them RPBE), the mean absolute error was 0.41 eV (46% of the mean size) in rev-vdW-DF2, 0.50 (55%) in r²SCAN+rVV10, 0.35 (39%) in optB88-vdW and 0.16 (18%) in RPBE. On average rev-vdW-DF2 put the 7 from the gas 0.56 eV (77%) too low, the 5 splittings on the surface 0.29 eV (31%) too low and the 3 recombinations 0.28 eV (22%) too high. In rev-vdW-DF2, 29 differences between them of over 0.2 eV (0.87 on average) were 58% off, and 86% had the right sign. So rev-vdW-DF2 missed our pass mark (0.2 eV and 25%, with differences under 50% off and 85% right in sign). RPBE met it. Trends between faces are barely tested. No measured case had a halogen, a precursor or a large ligand, or was on Mo or a silicide.", "A random 162 steps were searched again on PET-MAD alone, about three times as hard and from another seed. In rev-vdW-DF2 its top was over 0.1 eV lower (about 14% of a typical barrier) in 24, and that much higher in 11. Only 10 of the lower ones were converged saddles that lead to the products, and those were at most 0.5 eV lower.", "As a test of the program alone, VASP made r²SCAN+rVV10 single points on the same structures for 1099 steps of smaller fragments without spin. Its barriers differed from our DFT code's by a mean 0.004 eV (0.6% of their mean size), and by at most 0.03."], "outcome": "The top is a saddle that was converged on DFT's forces, with a negative curvature along its mode. DFT relaxations from its two sides gave the structures before and after it. Those could stop at 0.05 eV/Å, so either may be a shelf and no true minimum.", "top_above_the_reactants_eV": {"rev-vdW-DF2": 0.95, "r²SCAN+rVV10": 0.97, "optB88-vdW": 1.09, "RPBE": 1.36, "range": "0.41 eV, 38% of their mean size (0.14 eV without RPBE)"}, "reaction_energy_eV": {"rev-vdW-DF2": 0.4, "r²SCAN+rVV10": 0.41, "optB88-vdW": 0.53, "RPBE": 0.8, "range": "0.40 eV, 75% of their mean size (0.13 eV without RPBE)", "signs": "agree"}, "rates": {"about": "By transition-state theory, at kT/h over the highest in free energy of the top and the two sides, with no tunnelling, diffusion or count of equivalent paths. Where two fragments meet, a constant is per site, and is to be multiplied by both coverages. The adsorbate's atoms vibrate harmonically on a rigid slab, with imaginary modes and those under 50 cm⁻¹ raised to that, which understates the entropy of what is loosely bound.", "°C": [200, 300, 400], "forward": {"rev-vdW-DF2_zero_point_change_to_the_top_eV": -0.17, "rev-vdW-DF2_prefactor_over_the_top_at_300_°C_per_s": "2.5e+12", "log10_rate_constant_per_s": {"rev-vdW-DF2": [4.1, 5.6, 6.7], "r²SCAN+rVV10": [3.9, 5.4, 6.5], "optB88-vdW": [2.6, 4.3, 5.6], "RPBE": [-0.3, 2.0, 3.6], "range": [4.4, 3.6, 3.1], "range_without_RPBE": [1.5, 1.3, 1.1]}}, "backward": {"rev-vdW-DF2_zero_point_change_to_the_top_eV": -0.02, "rev-vdW-DF2_prefactor_over_the_top_at_300_°C_per_s": "1.5e+13", "log10_rate_constant_per_s": {"rev-vdW-DF2": [7.5, 8.6, 9.3], "r²SCAN+rVV10": [7.4, 8.5, 9.2], "optB88-vdW": [7.4, 8.4, 9.2], "RPBE": [7.4, 8.5, 9.2], "range": [0.1, 0.2, 0.1], "range_without_RPBE": [0.1, 0.2, 0.1]}}}, "in_rev-vdW-DF2": {"apart": {"CH2C(C)C*": "C to 3 Ni (×2)", "CHC(C)C*": "C to 3 Ni (×2); C to 1 Ni; C to 2 Ni", "H*": "H to 3 Ni"}, "along_the_path": {"before": {"eV_against_the_top_on_the_structures_mesh": -0.91, "parting_C4–H6_Å": 1.1, "bonded": "C to 3 Ni (×2); C to 1 Ni; C to 2 Ni"}, "top": {"eV_against_the_top_on_the_structures_mesh": 0.0, "parting_C4–H6_Å": 1.8, "bonded": "C to 3 Ni (×2); C to 1 Ni; C to 2 Ni; H to 1 Ni"}, "after": {"eV_against_the_top_on_the_structures_mesh": -0.52, "parting_C4–H6_Å": 2.7, "bonded": "C to 3 Ni (×2); C to 1 Ni; C to 2 Ni; H to 3 Ni"}}, "at_the_top": {"bonds_to_the_slab_Å": {"C1–Ni(s)": [1.84, 1.85, 1.98], "C2–Ni(s)": [1.95], "C3–Ni(s)": [1.83, 1.88, 1.97], "C4–Ni(s)": [1.95, 1.99], "H6–Ni(s)": [1.5]}, "own_bonds_Å": {"C1–C2": 1.45, "C2–C3": 1.46, "C2–C4": 1.49, "C4–H5": 1.1}, "bader_charge_e": -1.08, "bader_charges_e": {"C1": -0.4, "C2": -0.06, "C3": -0.41, "C4": -0.25, "H5": 0.08, "H6": -0.05}, "work_function_eV": {"clean": 5.33, "with_it": 5.17}, "d_band_centre_of_the_bonded_atoms_when_clean_eV": -1.46, "moment_of_the_cell_μB": {"clean": 41.45, "with_it": 38.11}, "largest_move_of_a_slab_atom_Å": 0.27, "wavenumbers_cm-1": "822i 218 287 319 422 466 487 509 549 588 620 713 888 1025 1066 1165 1826 2991", "structure_Å": "C1 0.00 0.00 1.19; C2 -1.15 0.75 1.67; C3 -2.35 0.06 1.22; C4 -1.13 2.24 1.62; H5 -1.36 2.83 2.52; H6 0.63 2.58 1.55; Ni(s) 1.35 0.63 0.11; Ni(s) -1.19 0.61 -0.27; Ni(s) 0.09 -1.52 0.14; Ni(s) -3.70 0.65 0.13; Ni(s) -2.45 -1.50 0.17; Ni(s) 0.06 2.80 0.18; Ni(s) -2.38 2.78 0.16"}}, "run_times": ["a search for a fragment's poses with the learned potential PET-MAD (70 atoms): 333 s on 16 vCPUs (Intel Xeon).", "a search for a step's saddles with the learned potential PET-MAD (70 atoms): 597 s on 16 vCPUs (Intel Xeon).", "rev-vdW-DF2 search for a saddle and its ends in our DFT code, with the learned potential PET-MAD choosing the steps (70 atoms): 770 s on 16 vCPUs (AMD EPYC).", "rev-vdW-DF2 relaxation of a slab in our DFT code (64 atoms): 78 s on 16 vCPUs (AMD EPYC).", "rev-vdW-DF2 single point on a slab in our DFT code, with a search for lower electronic states, 3 runs (64 to 70 atoms): 145 to 335 s each on 16 vCPUs (AMD EPYC, Intel Xeon).", "r²SCAN+rVV10 single point on a slab in our DFT code, with a search for lower electronic states, 2 runs (64 to 70 atoms): 550 to 765 s each on 16 vCPUs (AMD EPYC, Intel Xeon).", "optB88-vdW single point on a slab in our DFT code, with a search for lower electronic states, 2 runs (64 to 70 atoms): 158 to 309 s each on 16 vCPUs (AMD EPYC, Intel Xeon).", "RPBE single point on a slab in our DFT code, with a search for lower electronic states, 2 runs (64 to 70 atoms): 120 to 316 s each on 16 vCPUs (AMD EPYC, Intel Xeon).", "searches for saddles and their ends with a learned potential, and not DFT (70 atoms): 14 s on one shared H100.", "rev-vdW-DF2 force constants of an adsorbate by finite differences in our DFT code (70 atoms): 3,840 s on 16 vCPUs (Intel Xeon)."]}